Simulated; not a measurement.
{"formula": "CaRu4B4", "space_group": "P4_2/nmc", "property": "Bader charges", "method": {"name": "r²SCAN, with Bader's analysis of the density", "program": "our DFT code", "known_error": "In our tests on over 100 crystals, our DFT code's and VASP's mean charges of an element differed by 0.01 e in the median, and by about 0.3 e at most, in perchlorates, where our DFT code's match a calculation with all the electrons."}, "notes": ["A Bader charge is not an oxidation state: in a salt it's usually smaller, and in an alloy it also counts how the atoms share the space.", "Our own script averages the atoms' charges, and gives any maximum of the density on a bond between two like atoms of a non-metal or metalloid to those atoms.", "Electrons between the atoms, as in an electride, count as an atom's unless the density has a maximum there."], "caution": "The crystal's structure or ground state is in some doubt; see the notes after the results.", "values": {"mean_charges_e": {"Ca": 1.39, "Ru": -0.13, "B": -0.22}, "mean_basin_volumes_Å3": {"Ca": 11.4, "Ru": 14.9, "B": 8.2}}, "structure": {"origin_choice": 2, "cell": {"a": 5.373, "c": 7.215}, "sites": [["Ca", "2a", 0.75, 0.25, 0.75], ["Ru", "8g", 0.25, 0.5051, 0.6091], ["B", "8g", 0.25, 0.0742, 0.9008]], "relaxed_in": "r²SCAN", "starting_structure": "a calculated one from the Alexandria database"}, "ground_state": {"method": "r²SCAN", "program": "our DFT code", "energy_above_hull_meV_per_atom": 87, "magnetic_order": "none"}, "notes_on_the_results": {"notes": ["The remaining notes are on the crystal's structure and ground state.", "Another structure of this formula, one from Alexandria in space group P4_2/n, lies 69 meV per atom below the crystal."]}, "run_times": {"this_property": ["Our DFT code, r²SCAN single point with Bader charges (18 atoms, 567 k-points): 22 s on 16 vCPUs (Intel Xeon)."]}}